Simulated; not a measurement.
{"formula": "GaVMo3S8", "space_group": "R3m", "property": "relaxed structure and formation energy", "method": {"name": "r²SCAN", "program": "dft", "known_error": "On compounds other than oxides and halides in our tests, it missed measured formation enthalpies by 0.06 eV per atom and volumes by 1.6% on average. Its competing phases and elements may have used any of our builds. Put on one zero, their energies agreed within 0.13 meV per atom in nine of ten, but about one magnetic run in fifty ended in another state."}, "notes": ["A learned potential took the relaxation's first steps, and DFT finished it. No distortion of lower symmetry was looked for, except any that an order of spins or orbitals brings, so the crystal may be unstable against one.", "The hull is built from a list of measured and predicted phases of these elements, in the same method. Most of those were relaxed by a learned potential and then loosely by DFT, which in a few left the potential's cell as it was.", "In our tests the cohesive energies of 22 transition metals missed by 0.4 eV per atom on average, and a compound carries its elements' errors in proportion.", "A label such as S1 counts that element's sites, in the structure's order.", "Our list of phases has no other structure of this formula, so none was compared.", "The relaxed crystal is itself among the listed phases, one from the Materials Project.", "r²SCAN can choose the wrong magnetic order, or give one to a crystal that really has none."], "caution": "Some of these results are doubtful; see the notes after them.", "values": {"formation_energy_eV_per_atom": -0.975, "energy_above_hull_meV_per_atom": 24, "cohesive_energy_eV_per_atom": 4.67, "band_gap_eV": 0.33, "gap_is_direct": true, "least_direct_gap_eV": 0.33, "density_g_per_cm3": 4.74, "volume_Å3_per_atom": 17.93, "magnetic_order": "ferromagnetic", "kind_of_order_is_decided_in_this_method": true, "net_moment_μB_per_formula_unit": 2.0, "dimensions_of_bonding": 3, "is_polar": true, "nearest_neighbours_Å": {"Ga–S": 2.28, "V–S": 2.3, "Mo–S": 2.33}, "neighbours": {"Ga": "4 S (3 at 2.28 and 1 at 2.30 Å) [GaS₄ tetrahedron]", "V": "6 S (3 at 2.30 and 3 at 2.56 Å) and 3 Mo at 2.93 Å [VS₆ octahedron, uneven bonds, angles 76 to 101°]", "Mo": "6 S at 2.33 to 2.63 Å, 2 Mo at 2.74 Å and 1 V at 2.93 Å [MoS₆ octahedron, uneven bonds, angles 74 to 107°]", "S1": "1 Ga at 2.30 Å and 3 Mo at 2.63 Å", "S2": "3 Mo at 2.33 Å", "S3": "1 V at 2.30 Å and 2 Mo at 2.35 Å", "S4": "1 Ga at 2.28 Å, 1 V at 2.56 Å and 2 Mo at 2.61 Å"}, "lowest_mixture_of_other_formulas": [{"formula": "MoS2", "space_group": "P6_3/mmc", "share_of_atoms": 0.692, "formation_energy_eV_per_atom": -0.977, "structure_is_from": "the Materials Project"}, {"formula": "GaS", "space_group": "P6_3/mmc", "share_of_atoms": 0.154, "formation_energy_eV_per_atom": -0.777, "structure_is_from": "the Materials Project"}, {"formula": "VS", "space_group": "P6_3/mmc", "share_of_atoms": 0.154, "formation_energy_eV_per_atom": -1.319, "structure_is_from": "the Materials Project"}], "energy_above_that_mixture_meV_per_atom": 24}, "structure": {"cell": {"a": 6.852, "c": 17.199}, "sites": [["Ga", "3a", 0, 0, 0], ["V", "3a", 0, 0, 0.3902], ["Mo", "9b", 0.1999, 0.8001, 0.2001], ["S", "3a", 0, 0, 0.1337], ["S", "3a", 0, 0, 0.6328], ["S", "9b", 0.1731, 0.8269, 0.4506], ["S", "9b", 0.1797, 0.8203, 0.9525]], "relaxed_in": "r²SCAN", "before_relaxation": {"source": "a calculated one from the Alexandria database", "space_group": "R3m", "cell": {"a": 6.88, "c": 17.212}, "sites": [["Ga", "3a", 0, 0, 0], ["V", "3a", 0, 0, 0.3916], ["Mo", "9b", 0.1988, 0.8012, 0.2003], ["S", "3a", 0, 0, 0.1349], ["S", "3a", 0, 0, 0.6333], ["S", "9b", 0.1732, 0.8268, 0.4504], ["S", "9b", 0.1814, 0.8186, 0.953]]}}, "notes_on_the_results": {"notes": ["Through its 4 S, Ga shares corners with 3 V and 9 Mo. Through its 6 S, V shares edges with 6 Mo, and corners with 3 Ga. Through its 6 S, Mo shares edges with 2 V and 4 Mo, and corners with 3 Ga.", "The formation energy is relative to α-Ga, bcc V, bcc Mo and orthorhombic S₈.", "The band gap is direct, at a point near k = (0.31, 0.33, 0.23). Both edges of the gap belong to the minority spin. The valence bands are as high at a point near k = (0.35, 0.31, 0.5), to within 0.01 eV. Here k is in the reciprocal axes of the conventional cell.", "Without a U, the gap in r²SCAN of a compound with moments on an open d shell can be several times too narrow."]}, "run_times": {"relaxation_and_ground_state": ["The learned potential PET-OMat, first guess at the structure, which DFT may not use (13 atoms): 14 s on 4 vCPUs (AMD EPYC).", "r²SCAN single point, 7 runs (13 atoms): from 11 s (108 k-points, light settings) to 32 s (6×6×6 k-mesh, spin-polarised) on 4 vCPUs (AMD EPYC), summing to 2.2 min.", "r²SCAN single point, 7 runs (spin-polarised): from 8 s (26 atoms, 49 k-points, light settings) to 32 s (52 atoms, 64 k-points) on 16 vCPUs (AMD EPYC), summing to 2.2 min.", "r²SCAN relaxation (13 atoms, 108 k-points, spin-polarised, 7 steps): 15 s on 16 vCPUs (AMD EPYC).", "r²SCAN single point with band energies, 3 runs (13 atoms, 256 k-points, spin-polarised): from 18 s (bands at 45 k-points) to 22 s (bands at 65 k-points) on 16 vCPUs (AMD EPYC), summing to 60 s.", "Together these used 66 vCPU-minutes."]}}